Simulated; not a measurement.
{"formula": "Na2ZnTi3O8", "space_group": "R3m", "property": "refractive index and optical absorption", "method": {"name": "r²SCAN by independent particles, moved to HSE06's gap, without excitons, local fields, phonons or spin–orbit coupling", "program": "dft", "known_error": "In our tests on 54 crystals with direct gaps over 1.2 eV, it missed the refractive index measured below the gap by 3% on average, while Abbe numbers were about a quarter too high, and absorption near the edge was often only half the measured."}, "notes": ["The onsets share the error of HSE06's gap. In our tests on 35 oxides of early transition metals to which it gave over 4 eV, HSE06's gap was always wider than the measured one, mostly an edge of absorption, by 1.0 eV on average.", "The remaining notes are on the crystal's structure and ground state.", "The gap in r²SCAN is typically 20 to 30% too narrow, by our tests."], "values": {"refractive_index_at_long_wavelengths": 2.01, "electronic_permittivity": 4.05, "refractive_index_at_589_nm": 2.07, "refractive_index_at_589_nm_by_polarisation": {"across c": 2.16, "along c": 1.89}, "birefringence_at_long_wavelengths": 0.236, "birefringence_at_589_nm": 0.265, "abbe_number": 23, "onset_of_direct_absorption_at_1_per_μm_eV": 4.26, "onset_above_band_gap_eV": 0.01, "onset_of_direct_absorption_at_10_per_μm_eV": 4.98, "direct_absorption_at_589_nm_per_μm": 0, "efficiency_of_an_ideal_solar_cell_0.5_μm_thick_by_direct_absorption_percent": 0.0}, "structure": {"cell": {"a": 5.987, "c": 16.641}, "sites": [["Na", "3a", 0, 0, 0], ["Na", "3a", 0, 0, 0.3649], ["Zn", "3a", 0, 0, 0.5708], ["Ti", "9b", 0.1685, 0.8315, 0.8308], ["O", "3a", 0, 0, 0.2295], ["O", "3a", 0, 0, 0.7729], ["O", "9b", 0.1522, 0.8478, 0.107], ["O", "9b", 0.1808, 0.8192, 0.5651]], "relaxed_in": "r²SCAN", "starting_structure": "a calculated one from the Alexandria database"}, "ground_state": {"method": "r²SCAN", "program": "dft", "energy_above_hull_meV_per_atom": 56, "magnetic_order": "none"}, "notes_on_the_results": {"notes": ["Every transition is moved up by 1.27 eV, which makes the least direct gap 4.25 eV, as in HSE06. That is also its band gap.", "The transition across r²SCAN's least direct gap, at Γ, is weak: its Kane energy 2|p|²/m is 0.33 eV, as a mean over polarisations (0.49 across c and 0.01 along c). Several states lie at each end, and the Kane energy is summed over those at one end. The first transition at that point whose mean Kane energy is 1 eV or more lies 0.90 eV higher.", "Some polarisation reaches 1 per μm at 4.25 eV, and at 4.75 eV all of them do, a spread of 0.49 eV. By axis, it is first reached at 4.25 eV across c and 4.75 eV along c.", "Up to 11 eV, the mean ε₂, smoothed by 0.1 eV, has peaks of 7.1 at 5.5 eV, 4.6 at 7.3 eV and 6.4 at 8.7 eV."]}, "run_times": {"this_property": ["HSE06 single point (14 atoms, 4×4×4 k-mesh): 19 s on 16 vCPUs (Intel Xeon).", "r²SCAN single point with independent-particle optics (14 atoms, 100 k-points, 112 bands, k·p interpolation between the k-points): 61 s on 4 vCPUs (Intel Xeon).", "r²SCAN single point with independent-particle optics (14 atoms, 100 k-points, 1 k-point for the optics, 37 empty bands): 26 s on 4 vCPUs (Intel Xeon).", "Together these used 11 vCPU-minutes."]}}